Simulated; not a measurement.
{"formula": "K2RuW3O12", "space_group": "R-3m", "property": "band gap", "method": {"name": "HSE06, without phonons or spin–orbit coupling", "program": "dft", "known_error": "In our one test on a magnet of a 4d or 5d metal HSE06's gap was about 2 eV wider than the measured one, and in 44 magnetic insulators of 3d metals it missed by 0.7 eV on average."}, "notes": ["Whether the gap is direct is judged in the zone of the magnetic cell, which is twice as large as the crystal's primitive cell and folds its bands.", "HSE06 with spin–orbit coupling isn't set up here for magnets.", "Spin–orbit coupling, which is left out, may change this gap.", "The remaining notes are on the crystal's structure and ground state.", "The magnetic orders were compared without spin–orbit coupling, which is strong on Ru, and can change which is lowest.", "r²SCAN can choose the wrong magnetic order, or give one to a crystal that really has none."], "caution": "Some of these results are doubtful; see the notes after them.", "structure": {"cell": {"a": 7.274, "c": 17.646}, "sites": [["K", "6c", 0, 0, 0.3512], ["Ru", "3a", 0, 0, 0], ["W", "9d", 0.5, 0, 0.5], ["O", "18h", 0.1226, 0.8774, 0.1892], ["O", "18h", 0.1262, 0.8738, 0.9353]], "relaxed_in": "r²SCAN", "starting_structure": "a calculated one from the Alexandria database"}, "values": {"band_gap_eV": 1.49, "gap_type": "indirect", "least_direct_gap_eV": 1.68, "band_gap_with_spin_orbit_eV": null}, "ground_state": {"method": "r²SCAN", "program": "dft", "energy_above_hull_meV_per_atom": 68, "band_gap_eV": 0.21, "band_gap_with_spin_orbit_eV": 0.16, "magnetic_order": "antiferromagnetic", "kind_of_order_is_decided_in_this_method": false}, "notes_on_the_results": {"notes": ["HSE06 can hold up moments and open a false gap in a compound of a 4d or 5d metal that is really a metal, as many ruthenates and molybdates are.", "The remaining notes are on the crystal's structure and ground state.", "The magnetic order is undecided, since the lowest states are too close to rank with confidence.", "A distortion to a lower symmetry shifts atoms by up to 0.05 Å, which is averaged out in the structure that is given."]}, "run_times": {"this_property": ["HSE06 single point with band energies (36 atoms, 15 k-points, bands at 8 k-points, spin-polarised): 4.3 min on 16 vCPUs (Intel Xeon)."]}}